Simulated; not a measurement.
{"formula": "BaCaSi4", "space_group": "Pbam", "property": "electric field gradients and quadrupole couplings", "method": {"name": "r²SCAN", "program": "dft", "known_error": "In our tests on 74 crystals, 83 quadrupole couplings of various elements lay typically 10% from the measured ones, and within 25% four times in five, though small ones can be far off."}, "notes": ["The gradients are for atoms at rest. Vzz is the tensor's principal value of largest size. A coupling is the size of eQVzz/h, for the isotope's tabulated quadrupole moment Q (Stone, IAEA, INDC(NDS)-0833, 2021). A site's number counts its element's sites in the structure's order."], "caution": "Some of these results are doubtful; see the notes after them.", "structure": {"cell": {"a": 8.029, "b": 15.123, "c": 4.693}, "sites": [["Ba", "4g", 0.1172, 0.1486, 0], ["Ca", "4g", 0.1263, 0.4109, 0], ["Si", "4h", 0.0377, 0.6957, 0.5], ["Si", "4h", 0.1226, 0.5448, 0.5], ["Si", "4h", 0.128, 0.9571, 0.5], ["Si", "4h", 0.2372, 0.8083, 0.5]], "relaxed_in": "r²SCAN", "starting_structure": "a calculated one from the Alexandria database"}, "values": {"sites": {"Ba": {"Vzz_1e21_V_per_m2": -1.0, "asymmetry": 0.14, "Vzz_axis": "at 49° to its shortest bond (to Si)", "isotope": "137Ba", "quadrupole_coupling_size_MHz": 5.7, "highest_NQR_line_MHz": 2.86}, "Ca": {"Vzz_1e21_V_per_m2": -1.0, "asymmetry": 0.22, "isotope": "43Ca", "quadrupole_coupling_size_MHz": 0.982, "highest_NQR_line_MHz": 0.209}, "Si1": {"Vzz_1e21_V_per_m2": -2.11, "asymmetry": 0.83}, "Si2": {"Vzz_1e21_V_per_m2": -2.7, "asymmetry": 0.42}, "Si3": {"Vzz_1e21_V_per_m2": -2.64, "asymmetry": 0.62}, "Si4": {"Vzz_1e21_V_per_m2": 3.06, "asymmetry": 0.53}}}, "ground_state": {"method": "r²SCAN", "program": "dft", "energy_above_hull_meV_per_atom": 102, "magnetic_order": "none"}, "notes_on_the_results": {"notes": ["Among the atoms of Ba, Vzz lies along 2 different directions.", "At Ca, Si1, Si2, Si3 and Si4, a coarser mesh of k-points may change the gradient by up to a quarter, or by 0.04 × 10²¹ V/m² where it is small.", "Where the asymmetry is near 1, Vzz's sign and axis say little."]}, "run_times": {"this_property": ["r²SCAN single point with electric field gradients, 2 runs (24 atoms): 14 s (162 k-points) and 28 s (360 k-points) on 16 vCPUs (AMD EPYC)."]}}